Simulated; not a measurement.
{"formula": "Pd5InSn", "space_group": "P4/mmm", "property": "Bader charges", "method": {"name": "r²SCAN, with Bader's analysis of the density", "program": "our DFT code", "known_error": "In our tests on over 100 crystals, our DFT code's and VASP's mean charges of an element differed by 0.01 e in the median, and by about 0.3 e at most, in perchlorates, where our DFT code's match a calculation with all the electrons."}, "notes": ["A Bader charge is not an oxidation state: in a salt it's usually smaller, and in an alloy it also counts how the atoms share the space.", "Our own script averages the atoms' charges, and gives any maximum of the density on a bond between two like atoms of a non-metal or metalloid to those atoms.", "Electrons between the atoms, as in an electride, count as an atom's unless the density has a maximum there.", "The values leave out spin–orbit coupling."], "structure": {"cell": {"a": 4.065, "c": 7.327}, "sites": [["Pd", "1a", 0, 0, 0], ["Pd", "4i", 0, 0.5, 0.2664], ["In", "1c", 0.5, 0.5, 0], ["Sn", "1b", 0, 0, 0.5]], "relaxed_in": "r²SCAN", "starting_structure": "a calculated one from the Alexandria database"}, "values": {"mean_charges_e": {"Pd": -0.33, "In": 0.85, "Sn": 0.78}, "mean_basin_volumes_Å3": {"Pd": 17.9, "In": 14.8, "Sn": 17.0}}, "ground_state": {"method": "r²SCAN", "program": "our DFT code", "energy_above_hull_meV_per_atom": 43, "magnetic_order": "none"}, "run_times": {"this_property": ["Our DFT code, r²SCAN single point with Bader charges (7 atoms, 720 k-points): 26 s on 4 vCPUs (Intel Xeon)."]}}